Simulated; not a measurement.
{"formula": "LiCdInF6", "space_group": "P4_2nm", "property": "Bader charges", "method": {"name": "r²SCAN, with Bader's analysis of the density", "program": "our DFT code", "known_error": "In our tests on over 100 crystals, our DFT code's and VASP's mean charges of an element differed by 0.01 e in the median, and by about 0.3 e at most, in perchlorates, where our DFT code's match a calculation with all the electrons."}, "notes": ["A Bader charge is not an oxidation state: in a salt it's usually smaller, and in an alloy it also counts how the atoms share the space.", "Our own script averages the atoms' charges, and gives any maximum of the density on a bond between two like atoms of a non-metal or metalloid to those atoms.", "The remaining notes are on the crystal's structure and ground state.", "The gap of a halide in r²SCAN is typically 25 to 35% too narrow, by our tests."], "values": {"mean_charges_e": {"Li": 0.93, "Cd": 1.52, "In": 2.2, "F": -0.77}, "mean_basin_volumes_Å3": {"Li": 3.2, "Cd": 14.3, "In": 11.3, "F": 15.1}}, "structure": {"cell": {"a": 4.917, "c": 9.862}, "sites": [["Li", "2a", 0, 0, 0], ["Cd", "2a", 0, 0, 0.3313], ["In", "2a", 0, 0, 0.6647], ["F", "4c", 0.1844, 0.1844, 0.8315], ["F", "4c", 0.2008, 0.2008, 0.1555], ["F", "4c", 0.2032, 0.2032, 0.5088]], "relaxed_in": "r²SCAN", "starting_structure": "a calculated one from the Alexandria database"}, "ground_state": {"method": "r²SCAN", "program": "our DFT code", "energy_above_hull_meV_per_atom": 30, "magnetic_order": "none"}, "run_times": {"this_property": ["Our DFT code, r²SCAN single point with Bader charges (18 atoms, 192 k-points): 38 s on 4 vCPUs (Intel Xeon)."]}}